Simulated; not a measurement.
{"formula": "AgS4", "space_group": "C2/m", "property": "electric field gradients and quadrupole couplings", "method": {"name": "r²SCAN+rVV10", "program": "dft", "known_error": "In our tests on 74 crystals, 83 quadrupole couplings of various elements lay typically 10% from the measured ones, and within 25% four times in five, though small ones can be far off."}, "notes": ["The gradients are for atoms at rest. Vzz is the tensor's principal value of largest size. A coupling is the size of eQVzz/h, for the isotope's tabulated quadrupole moment Q (Stone, IAEA, INDC(NDS)-0833, 2021). A site's number counts its element's sites in the structure's order."], "caution": "Some of these results are doubtful; see the notes after them.", "structure": {"cell": {"a": 9.271, "b": 3.885, "c": 7.974, "beta": 125.04}, "sites": [["Ag", "2a", 0, 0, 0], ["S", "4i", 0.3974, 0, 0.522], ["S", "4i", 0.4642, 0, 0.1717]], "relaxed_in": "r²SCAN+rVV10", "starting_structure": "a calculated one from the Alexandria database"}, "values": {"sites": {"Ag": {"Vzz_1e21_V_per_m2": 11.4, "asymmetry": 0.24}, "S1": {"Vzz_1e21_V_per_m2": -23.1, "asymmetry": 0.63, "Vzz_axis": "along b", "isotope": "33S", "quadrupole_coupling_size_MHz": 38.8, "highest_NQR_line_MHz": 20.6}, "S2": {"Vzz_1e21_V_per_m2": 20.7, "asymmetry": 0.73, "Vzz_axis": "towards a neighbouring S", "isotope": "33S", "quadrupole_coupling_size_MHz": 34.7, "highest_NQR_line_MHz": 18.8}}}, "ground_state": {"method": "r²SCAN+rVV10", "program": "dft", "energy_above_hull_meV_per_atom": 110, "magnetic_order": "none"}, "notes_on_the_results": {"notes": ["By Löwdin's projections, S1's p orbital along the axis of Vzz holds 1.76 electrons, and the two across it 1.14 each on average; S2's p orbital along the axis of Vzz holds 1.06 electrons, and the two across it 1.70 each on average. These counts move charge from anions to cations, so they compare only between sites with like neighbours, and to about 0.03 electron. In our tests such counts followed large changes of a gradient, but not always those of about 10%.", "At Ag, a coarser mesh of k-points may change the gradient by up to a quarter, or by 0.04 × 10²¹ V/m² where it is small."]}, "run_times": {"this_property": ["r²SCAN+rVV10 single point with electric field gradients, 2 runs (5 atoms): 10 s (1,728 k-points) and 13 s (3,630 k-points) on 16 vCPUs.", "r²SCAN+rVV10 single point (5 atoms, 800 k-points): 7 s on 16 vCPUs (Intel Xeon).", "Together these used 8.0 vCPU-minutes."]}}